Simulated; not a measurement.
{"formula": "Ag4Au3Sn2", "space_group": "C2/m", "property": "Mössbauer parameters", "of": {"nucleus": "119Sn"}, "method": {"name": "r²SCAN", "program": "dft", "known_error": "In our tests its isomer shifts missed 27 measured ones by 0.12 mm/s on average, and its splittings were typically a quarter off, and too large for tin(II)."}, "notes": ["The parameters are for atoms at rest. Velocities are for the γ ray of 23.87 keV. The splitting has the sign of eQVzz, for the excited level's tabulated quadrupole moment Q of −132 mb (Stone, IAEA, INDC(NDS)-0833, 2021).", "The isomer shift is against CaSnO₃ or SnO₂, from the density at the nucleus by a straight line that is fitted to the measured shifts of 27 sites. How well it ranks similar crystals hasn't been tested.", "Spin–orbit coupling is left out, which can move the gradients at and beside Au and Sn. In our tests it moved some heavy elements' by next to nothing, and Bi's in Bi₂Se₃ by over half."], "values": {"sites": {"Sn": {"isomer_shift_mm_per_s": 2.31, "quadrupole_splitting_mm_per_s": 0.61, "Vzz_1e21_V_per_m2": -6.68, "asymmetry": 0.78, "Vzz_axis": "towards a neighbouring Au"}}}, "structure": {"cell": {"a": 13.008, "b": 4.043, "c": 7.168, "beta": 114.25}, "sites": [["Ag", "4i", 0.2138, 0, 0.3497], ["Ag", "4i", 0.4481, 0, 0.6445], ["Au", "2a", 0, 0, 0], ["Au", "4i", 0.1202, 0, 0.6694], ["Sn", "4i", 0.3445, 0, -0.0145]], "relaxed_in": "r²SCAN", "starting_structure": "a calculated one from the Alexandria database"}, "ground_state": {"method": "r²SCAN", "program": "dft", "energy_above_hull_meV_per_atom": 81, "magnetic_order": "none"}, "notes_on_the_results": {"notes": ["By Löwdin's projections, Sn's valence shell holds 1.67 s and 2.89 p electrons, of which the p orbital along the axis of Vzz holds 1.01 electrons, and the two across it 0.94 each on average. These counts move charge from anions to cations, so they compare only between sites with like neighbours, and to about 0.03 electron. In our tests an imbalance of under 0.2 electron followed the gradient poorly. In a few test crystals an s electron was worth about +3.6 mm/s of shift, and a p electron −0.4."]}, "run_times": {"this_property": ["r²SCAN single point with electric field gradients, 2 runs (9 atoms): 28 s (1,125 k-points) and 65 s (2,400 k-points) on 16 vCPUs (Intel Xeon).", "r²SCAN single point (9 atoms, 560 k-points): 26 s on 16 vCPUs (Intel Xeon).", "Together these used 32 vCPU-minutes."]}}